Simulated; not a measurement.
{"material": "amorphous Si₅₆H₂₉N₁₅ at 2.368 g/cm³", "nominal_atomic_percent": {"H": 29.0, "N": 15.0, "Si": 56.0}, "how_its_cells_were_made": "Learned potentials (NEPs) cooled 6 melts of about 126 atoms (starting temperature 2600 to 3100 K) at 5.6 to 25 K/ps, at the stated density. Of several coolings of each, the amorphous one of lowest energy was annealed by the learned potential PET-MAD. The amorphous ones were 6 from NEP89. VASP, in r²SCAN+rVV10 without spin, then relaxed each glass's atoms at 0 K. Springs hindered gas molecules from forming while it was hot. The density is an input. So fast a quench leaves far more dangling bonds than a real film has, and the composition may really crystallise or unmix.", "cell": "Number 3 of 6. One cell's values scatter about the glass's.", "atoms_in_the_cell": {"H": 37, "N": 19, "Si": 72}, "structure": {"method": "A learned potential's quench, last relaxed in r²SCAN+rVV10 by our DFT code.", "cubic_cell_side_angstrom": 11.771, "positions_angstrom": {"H": [[3.99, 9.0, 1.51], [2.65, 3.52, 3.82], [1.5, 3.62, 7.71], [9.31, 6.16, 4.77], [2.03, 3.57, 9.94], [0.0, 5.08, 6.38], [1.01, 7.46, 5.98], [3.41, 0.41, 1.07], [4.28, 7.26, 6.3], [6.33, 11.33, 6.67], [0.32, 2.96, 10.65], [8.29, 5.41, 0.01], [7.0, 3.11, 5.41], [4.09, 4.35, 2.51], [4.81, 4.34, 0.25], [11.02, 2.69, 4.29], [11.05, 3.6, 9.4], [9.09, 0.66, 9.59], [9.12, 4.27, 6.44], [3.84, 6.35, 1.3], [5.16, 3.39, 3.97], [9.37, 7.25, 0.45], [1.19, 11.38, 0.14], [3.05, 7.74, 0.03], [11.04, 3.65, 7.27], [11.54, 0.07, 4.15], [2.14, 5.24, 2.63], [0.22, 11.43, 8.18], [3.9, 3.26, 5.94], [10.6, 5.88, 11.27], [3.72, 5.07, 10.75], [7.48, 6.0, 6.47], [4.1, 2.75, 10.55], [5.55, 6.04, 8.32], [8.75, 3.42, 4.0], [1.11, 1.73, 3.0], [6.97, 3.65, 10.91]], "N": [[2.63, 2.97, 0.9], [6.93, 5.27, 3.88], [6.98, 3.86, 7.87], [0.17, 4.0, 2.22], [9.48, 3.22, 11.38], [0.43, 2.61, 11.61], [4.25, 6.12, 3.86], [0.2, 6.18, 4.06], [5.26, 4.99, 6.05], [1.29, 5.31, 11.67], [10.51, 1.7, 1.87], [7.47, 3.56, 1.71], [11.69, 9.04, 3.5], [11.62, 6.78, 1.69], [2.48, 5.41, 6.07], [2.24, 7.78, 2.8], [9.44, 5.4, 2.47], [4.03, 3.93, 8.21], [2.04, 5.85, 8.86]], "Si": [[7.9, 2.46, 8.38], [7.05, 8.84, 8.07], [8.31, 11.48, 0.48], [10.83, 8.95, 5.01], [4.31, 0.75, 4.58], [3.05, 2.63, 4.94], [10.95, 9.99, 2.17], [8.45, 0.6, 4.38], [10.33, 9.68, 10.24], [4.01, 6.02, 5.55], [7.19, 9.31, 1.25], [9.6, 3.71, 9.69], [5.88, 6.58, 3.34], [4.4, 10.15, 10.45], [2.22, 7.58, 9.06], [3.82, 9.46, 5.5], [3.13, 6.32, 2.58], [0.54, 8.48, 10.56], [5.67, 6.3, 10.91], [7.39, 7.34, 9.83], [9.94, 10.8, 6.78], [2.67, 9.32, 2.11], [9.68, 0.24, 2.39], [0.32, 10.0, 6.56], [2.51, 4.68, 7.66], [1.48, 1.58, 6.21], [5.66, 8.75, 4.25], [3.42, 10.88, 8.43], [10.19, 0.22, 10.54], [8.02, 3.97, 0.14], [1.17, 3.9, 0.85], [4.64, 11.4, 0.66], [0.86, 6.02, 5.65], [3.96, 7.88, 10.62], [4.13, 2.41, 9.09], [6.21, 2.34, 1.72], [7.36, 8.54, 5.81], [9.17, 5.97, 9.18], [8.96, 8.96, 2.63], [2.32, 9.12, 7.33], [11.6, 2.47, 2.95], [4.83, 11.31, 6.55], [8.18, 4.4, 3.05], [9.37, 9.13, 8.19], [8.67, 10.09, 4.73], [0.07, 0.98, 8.92], [2.15, 1.69, 11.53], [8.21, 5.04, 7.33], [6.47, 7.03, 1.17], [8.11, 9.44, 10.88], [5.5, 4.69, 7.72], [5.77, 10.52, 2.54], [11.18, 2.2, 7.01], [6.5, 10.56, 9.5], [8.76, 6.86, 1.75], [6.34, 0.8, 3.45], [0.59, 7.55, 3.03], [9.36, 7.27, 5.74], [6.25, 1.15, 9.38], [11.15, 5.45, 2.69], [2.32, 4.99, 10.33], [2.86, 10.82, 3.87], [4.24, 3.49, 1.34], [6.08, 4.13, 4.85], [0.05, 6.55, 0.01], [10.54, 1.99, 0.19], [9.12, 1.26, 6.56], [0.98, 11.5, 4.98], [2.33, 1.11, 8.4], [10.61, 7.19, 7.76], [6.41, 0.96, 11.7], [0.98, 9.94, 0.59]]}}, "density": {"method": "It's an input.", "g_per_cm3": 2.37}, "pressure": {"method": "The static pressure at that density, in r²SCAN+rVV10 by our DFT code.", "known_error": "It was within 1.5 GPa of VASP's in 19 films. It depends on the quench, and isn't a prediction of a deposited film's stress.", "gpa": 5.6}, "thermal_conductivity": {"method": "Calculated by the harmonic theory of Allen and Feldman, in r²SCAN+rVV10 without spin, by our plane-wave PAW DFT code. That relaxed the cell's atoms again at its volume, to 0.003 eV/Å, and found its force constants by perturbation theory, at 500 eV and the k-point (¼, ¼, ¼). They were interpolated to 4×4×4 wavevectors, with the long-ranged forces of the Born charges. A mode's diffusivity sums its couplings to the others by the heat flux, and we gave that sum's delta function a Gaussian's standard deviation of 1.2 meV, which is four spacings of the lower half of the modes. The modes have Bose–Einstein statistics, and the structure is frozen at every temperature. Anharmonicity, the long free paths of sound waves, any electrons' heat and a film's interfaces are left out.", "known_error": "It failed its check, and can read far too low. For 17 films of silicon nitride, silicon and carbon at room temperature, it gave a median 0.7 of the measured value, and 0.4 to 1.0 for eight in ten. It told them apart no better than one constant does. Hydrogenated silicon came out at a third of the measured value, and a bulk diamond-like carbon at under a tenth. Three carbon films read 0.8 to 1.5 at room temperature, and 0.4 to 0.9 at 100 K.", "cautions": ["Some of these results are doubtful; see the notes after them."], "at_300_k_w_per_m_k": 0.668, "along_x_y_and_z_at_300_k_w_per_m_k": [0.672, 0.639, 0.693], "by_temperature_w_per_m_k": {"100 K": 0.371, "150 K": 0.498, "200 K": 0.578, "250 K": 0.632, "300 K": 0.668, "400 K": 0.713, "500 K": 0.739, "600 K": 0.754}, "notes_on_the_results": {"cautions": ["In this cell, halving or doubling the Gaussian changes the value at 100 K by 14%."]}}, "dielectric_response": {"method": "Perturbation theory in r²SCAN+rVV10 by our DFT code, on a shifted 2×2×2 mesh, with the ions' part from the harmonic modes at Γ. One soft mode can dominate that part in a cell.", "known_error": "These weren't checked against measurements, and defect levels in a quenched cell's gap can inflate them. In 16 cells the electronic constant was a median 7% above that of a method in VASP, and the static one 11%.", "electronic_dielectric_constant": 11.7, "static_dielectric_constant": 15.0, "mean_born_charges_e": {"H": -0.59, "N": -3.15, "Si": 1.13}}, "run_times": ["r²SCAN+rVV10 relaxation, perturbation theory with a field and Allen–Feldman sums in our DFT code (128 atoms): 1,813 s on 16 vCPUs (AMD EPYC)."]}